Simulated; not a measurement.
{"formula": "Sc3PtGa3", "space_group": "C2/m", "property": "relaxed structure and formation energy", "method": {"name": "r²SCAN", "program": "dft", "known_error": "On alloys and other crystals with few anions or none in our tests, it missed measured formation enthalpies by 0.05 eV per atom and volumes by 1.5% on average. Its competing phases and elements may have used any of our builds. Put on one zero, their energies agreed within 0.13 meV per atom in nine of ten, but about one magnetic run in fifty ended in another state."}, "notes": ["A learned potential took the relaxation's first steps, and DFT finished it. No distortion of lower symmetry was looked for, except any that an order of spins or orbitals brings, so the crystal may be unstable against one.", "The values with spin–orbit coupling rest on a further run, with no atom moved. All the others leave it out.", "The hull is built from a list of measured and predicted phases of these elements, in the same method. Most of those were relaxed by a learned potential and then loosely by DFT, which in a few left the potential's cell as it was.", "In our tests the cohesive energies of 22 transition metals missed by 0.4 eV per atom on average, and a compound carries its elements' errors in proportion.", "The states at the Fermi level are averaged over about 0.1 eV.", "A label such as Sc1 counts that element's sites, in the structure's order.", "The formation energy is relative to hcp Sc (ferromagnetic in r²SCAN, unlike the real metal; the moments lower that metal by about 40 meV per Sc atom), fcc Pt and α-Ga.", "Our list of phases has no other structure of this formula, so none was compared."], "values": {"formation_energy_eV_per_atom": -0.872, "energy_above_hull_meV_per_atom": 25, "cohesive_energy_eV_per_atom": 4.63, "band_gap_eV": 0.0, "states_at_fermi_level_per_eV_per_atom": 0.48, "unenhanced_sommerfeld_coefficient_mJ_per_K2_per_mol_of_atoms": 1.14, "density_g_per_cm3": 6.74, "volume_Å3_per_atom": 18.99, "magnetic_order": "none", "formation_energy_with_spin_orbit_eV_per_atom": -0.869, "band_gap_with_spin_orbit_eV": 0.0, "states_at_fermi_level_with_spin_orbit_per_eV_per_atom": 0.48, "dimensions_of_bonding": 3, "is_polar": false, "nearest_neighbours_Å": {"Pt–Ga": 2.48, "Ga–Ga": 2.52, "Sc–Ga": 2.85, "Sc–Pt": 2.86}, "neighbours": {"Sc1": "4 Pt (1 at 2.88, 2 at 2.98 and 1 at 3.34 Å), 7 Ga at 2.89 to 3.23 Å and 4 Sc (1 at 3.29, 1 at 3.49 and 2 at 3.65 Å)", "Sc2": "7 Ga at 2.85 to 3.01 Å and 6 Sc at 3.36 to 3.70 Å", "Sc3": "2 Pt at 2.86 Å, 6 Ga at 2.89 to 3.00 Å and 6 Sc at 3.29 to 3.70 Å", "Pt": "4 Ga (2 at 2.48, 1 at 2.56 and 1 at 2.65 Å) and 6 Sc (5 at 2.86 to 2.98 and 1 at 3.34 Å)", "Ga1": "3 Pt (2 at 2.48 and 1 at 2.65 Å), 1 Ga at 2.58 Å and 6 Sc at 2.91 to 3.23 Å", "Ga2": "2 Ga at 2.52 and 2.53 Å (100° apart) and 7 Sc at 2.85 to 3.01 Å", "Ga3": "1 Ga at 2.53 Å, 1 Pt at 2.56 Å (Ga–Ga–Pt 101°) and 7 Sc (5 at 2.89 and 2 at 2.98 Å)"}, "shortest_distances_of_other_pairs_Å": {"Pt–Pt": 3.78}, "lowest_mixture_of_other_formulas": [{"formula": "Sc3PtGa5", "space_group": "P-62m", "share_of_atoms": 0.429, "formation_energy_eV_per_atom": -0.868, "structure_is_by_analogy": true}, {"formula": "Sc2PtGa", "space_group": "P2_1/m", "share_of_atoms": 0.381, "formation_energy_eV_per_atom": -1.037, "structure_is_by_analogy": true}, {"formula": "ScGa", "space_group": "Cmcm", "share_of_atoms": 0.191, "formation_energy_eV_per_atom": -0.683, "structure_is_from": "the Materials Project"}], "energy_above_that_mixture_meV_per_atom": 25}, "structure": {"cell": {"a": 10.087, "b": 4.115, "c": 13.513, "beta": 108.61}, "sites": [["Sc", "4i", 0.0268, 0, 0.3786], ["Sc", "4i", 0.1054, 0, 0.9255], ["Sc", "4i", 0.2311, 0, 0.2313], ["Pt", "4i", 0.2581, 0, 0.6193], ["Ga", "4i", 0.3651, 0, 0.464], ["Ga", "4i", 0.3873, 0, 0.925], ["Ga", "4i", 0.4844, 0, 0.7739]], "relaxed_in": "r²SCAN", "before_relaxation": {"source": "a guess, made by putting other elements into a known structure and scaling its cell", "space_group": "C2/m", "cell": {"a": 10.196, "b": 4.141, "c": 13.435, "beta": 108.83}, "sites": [["Sc", "4i", 0.0246, 0, 0.3787], ["Sc", "4i", 0.1062, 0, 0.9259], ["Sc", "4i", 0.2292, 0, 0.228], ["Pt", "4i", 0.2615, 0, 0.6141], ["Ga", "4i", 0.3683, 0, 0.4588], ["Ga", "4i", 0.3862, 0, 0.9247], ["Ga", "4i", 0.4866, 0, 0.7723]]}}, "notes_on_the_results": {"notes": ["No lower state came from starting with parallel spins."]}, "run_times": {"relaxation_and_ground_state": ["The learned potential PET-MAD, first guess at the structure, which DFT may not use (14 atoms): 14 s on 4 vCPUs (AMD EPYC).", "r²SCAN single point, 2 runs (14 atoms): 23 s (144 k-points, light settings) and 27 s (36 k-points, spin-polarised) on 4 vCPUs (AMD EPYC).", "r²SCAN single point, 3 runs (14 atoms): from 13 s (144 k-points, spin-polarised, light settings) to 27 s (400 k-points) on 16 vCPUs, summing to 55 s.", "r²SCAN relaxation (14 atoms, 144 k-points, 5 steps): 15 s on 16 vCPUs (AMD EPYC).", "r²SCAN single point with band energies (14 atoms, 200 k-points, bands at 253 k-points): 23 s on 16 vCPUs (AMD EPYC).", "r²SCAN single point with density of states (14 atoms, 98 k-points, 784-point k-mesh for the density of states): 14 s on 16 vCPUs (AMD EPYC).", "r²SCAN+SOC single point with density of states (14 atoms, 98 k-points, 784-point k-mesh for the density of states): 70 s on 16 vCPUs (AMD EPYC).", "Together these used 51 vCPU-minutes."]}}